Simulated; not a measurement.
{"formula": "PtCuZn2", "space_group": "P4/mmm", "property": "Bader charges", "method": {"name": "r²SCAN, with Bader's analysis of the density", "program": "our DFT code", "known_error": "In our tests on over 100 crystals, our DFT code's and VASP's mean charges of an element differed by 0.01 e in the median, and by about 0.3 e at most, in perchlorates, where our DFT code's match a calculation with all the electrons."}, "notes": ["A Bader charge is not an oxidation state: in a salt it's usually smaller, and in an alloy it also counts how the atoms share the space.", "Our own script averages the atoms' charges, and gives any maximum of the density on a bond between two like atoms of a non-metal or metalloid to those atoms.", "Electrons between the atoms, as in an electride, count as an atom's unless the density has a maximum there.", "The values leave out spin–orbit coupling."], "caution": "The crystal's structure or ground state is in some doubt; see the notes after the results.", "values": {"mean_charges_e": {"Pt": -0.95, "Cu": 0.08, "Zn": 0.43}, "mean_basin_volumes_Å3": {"Pt": 19.2, "Cu": 11.9, "Zn": 11.2}}, "structure": {"cell": {"a": 3.835, "c": 3.644}, "sites": [["Pt", "1a", 0, 0, 0], ["Cu", "1c", 0.5, 0.5, 0], ["Zn", "2e", 0, 0.5, 0.5]], "relaxed_in": "r²SCAN", "starting_structure": "a calculated one from the Open Quantum Materials Database"}, "ground_state": {"method": "r²SCAN", "program": "our DFT code", "energy_above_hull_meV_per_atom": 14, "magnetic_order": "none"}, "notes_on_the_results": {"notes": ["The remaining notes are on the crystal's structure and ground state.", "The crystal lies 14 meV per atom above another structure of this formula, one from Alexandria in space group I4/mmm."]}, "run_times": {"this_property": ["Our DFT code, r²SCAN single point with Bader charges (4 atoms, 3,744 k-points): 30 s on 4 vCPUs (Intel Xeon)."]}}